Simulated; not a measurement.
{"formula": "La3AgIn3", "space_group": "C2/m", "property": "plasma frequency and Fermi velocity", "method": {"name": "r²SCAN", "program": "The DFT code and BoltzTraP2 26.3.1", "known_error": "In our tests on 28 metals, its plasma frequencies missed the measured ones by 13% in the median and were mostly too high, most of all in the magnets Fe and FeSn, at 1.7 and 2.6 times the measured."}, "notes": ["BoltzTraP2 interpolated the bands from 1009 irreducible k-points. The sums over the Fermi surface are at 300 K, without spin–orbit coupling. The plasma frequency is Drude's, unscreened. All electrons are taken to have one mean free path λ, which isn't calculated. Correlations that make electrons heavier are left out."], "structure": {"cell": {"a": 11.621, "b": 4.868, "c": 15.997, "beta": 110.11}, "sites": [["La", "4i", 0.0479, 0, 0.3864], ["La", "4i", 0.0988, 0, 0.9217], ["La", "4i", 0.2386, 0, 0.2301], ["Ag", "4i", 0.252, 0, 0.6078], ["In", "4i", 0.368, 0, 0.4548], ["In", "4i", 0.3863, 0, 0.9234], ["In", "4i", 0.47, 0, 0.767]], "relaxed_in": "r²SCAN", "starting_structure": "a calculated one from the Alexandria database"}, "values": {"plasma_frequency_eV": 1.85, "rms_fermi_velocity_1e5_m_per_s": 2.49, "resistivity_times_mean_free_path_1e-16_ohm_m2": 39.7, "lowest_plasma_frequency_eV": 1.43, "highest_plasma_frequency_eV": 2.31, "resistivity_times_mean_free_path_along_best_axis_1e-16_ohm_m2": 27.2, "resistivity_times_mean_free_path_along_worst_axis_1e-16_ohm_m2": 63.5}, "ground_state": {"method": "r²SCAN", "program": "dft", "energy_above_hull_meV_per_atom": 33, "magnetic_order": "none"}, "notes_on_the_results": {"notes": ["The plasma frequency is 2.31 eV along b, 1.68 normal to the bc plane and 1.43 along c, with a root mean square of 1.85. On their own k-mesh, these sums have 0.64 states per eV and atom at the Fermi level.", "The resistivity times λ is 27.2 × 10⁻¹⁶ Ω m² along b, 43.5 at 7° from the normal to the bc plane and 63.5 at 7° from c, with a harmonic mean of 39.7."]}, "run_times": {"this_property": ["r²SCAN single point with band energies, 7 runs (14 atoms, 120 k-points): from 20 s (bands at 61 k-points) to 2.1 min (bands at 1,009 k-points) on 16 vCPUs (AMD EPYC), summing to 7.3 min.", "BoltzTraP2, band interpolation and Boltzmann transport, 4 runs (14 atoms): from 3 s (11 bands, 61 irreducible k-points) to 6 s (12 bands, 1,009 irreducible k-points) on 4 vCPUs (Intel Xeon), summing to 15 s.", "Together these used 2.0 vCPU-hours."]}}